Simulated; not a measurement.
{"formula": "Ge3As2Se6", "space_group": "R-3m", "property": "infrared spectrum", "method": {"name": "r²SCAN+rVV10, from the harmonic vibrations at Γ and the Born charges, with the response to a field in r²SCAN", "program": "dft", "known_error": "In our tests of r²SCAN on 200 measured infrared and Raman lines of 41 crystals, half of the frequencies were within 1.6% and nine in ten within 7%, soft ones worst, but no intensity was compared with a measurement."}, "notes": ["By symmetry, the optical modes are 5A1g + 5Eg, seen in Raman spectra alone; and 5A2u + 5Eu, seen in infrared spectra alone.", "Only a few kinds of bond are examined in naming a mode's motion, so it may also stretch others.", "The lines are at their harmonic, transverse frequencies, and a negative one is imaginary. Stability away from Γ wasn't calculated. Intensities are areas, averaged over directions and for a mole of the formula as it's written. A relative one has the largest as 100, and is null where symmetry forbids the line. Brackets give the direction of the field that is absorbed. Only the main shares of the kinetic energy are given."], "caution": "Some of these results are doubtful; see the notes after them.", "structure": {"cell": {"a": 3.868, "c": 57.085}, "sites": [["Ge", "3a", 0, 0, 0], ["Ge", "6c", 0, 0, 0.2751], ["As", "6c", 0, 0, 0.4504], ["Se", "6c", 0, 0, 0.0863], ["Se", "6c", 0, 0, 0.1919], ["Se", "6c", 0, 0, 0.3621]], "relaxed_in": "r²SCAN+rVV10", "starting_structure": "a calculated one from the Alexandria database"}, "values": {"infrared_active_lines": 10, "strongest_line_cm-1": null, "as_calculated_for_the_unstable_structure": {"strongest_line_cm-1": null, "its_intensity_km_per_mol": null, "total_intensity_km_per_mol": 18539, "highest_polar_longitudinal_frequency_cm-1": 228, "lines": [{"frequency_cm-1": -82, "symmetry": "Eu (⊥ c)", "relative_intensity": 100, "raman_active": false, "kinetic_energy": "Se 44%, As 30%, Ge 26%", "motion": "stretches Ge–Se and As–Se"}, {"frequency_cm-1": -11, "symmetry": "Eg", "relative_intensity": null, "raman_active": true, "kinetic_energy": "As 66%, Ge 22%"}, {"frequency_cm-1": 48, "symmetry": "Eu (⊥ c)", "relative_intensity": 0, "raman_active": false, "kinetic_energy": "Ge 45%, As 32%, Se 23%"}, {"frequency_cm-1": 50, "symmetry": "A1g", "relative_intensity": null, "raman_active": true, "kinetic_energy": "Se 59%, As 29%"}, {"frequency_cm-1": 75, "symmetry": "Eg", "relative_intensity": null, "raman_active": true, "kinetic_energy": "Se 45%, Ge 30%, As 25%", "motion": "stretches As–Se"}, {"frequency_cm-1": 77, "symmetry": "Eg", "relative_intensity": null, "raman_active": true, "kinetic_energy": "Se 64%, Ge 36%", "motion": "stretches Ge–Se"}, {"frequency_cm-1": 78, "symmetry": "A2u (∥ c)", "relative_intensity": 0, "raman_active": false, "kinetic_energy": "Se 62%, As 21%, Ge 17%"}, {"frequency_cm-1": 93, "symmetry": "Eu (⊥ c)", "relative_intensity": 0, "raman_active": false, "kinetic_energy": "Ge 84%"}, {"frequency_cm-1": 114, "symmetry": "Eu (⊥ c)", "relative_intensity": 2, "raman_active": false, "kinetic_energy": "Se 77%", "motion": "stretches Ge–Se and As–Se"}, {"frequency_cm-1": 116, "symmetry": "A1g", "relative_intensity": null, "raman_active": true, "kinetic_energy": "Se 65%, Ge 26%"}, {"frequency_cm-1": 123, "symmetry": "A2u (∥ c)", "relative_intensity": 10, "raman_active": false, "kinetic_energy": "Se 52%, Ge 44%", "motion": "stretches Ge–Se"}, {"frequency_cm-1": 137, "symmetry": "Eg", "relative_intensity": null, "raman_active": true, "kinetic_energy": "Se 87%", "motion": "stretches Ge–Se"}, {"frequency_cm-1": 144, "symmetry": "Eu (⊥ c)", "relative_intensity": 0, "raman_active": false, "kinetic_energy": "Se 89%"}, {"frequency_cm-1": 145, "symmetry": "Eg", "relative_intensity": null, "raman_active": true, "kinetic_energy": "Se 92%"}, {"frequency_cm-1": 148, "symmetry": "A2u (∥ c)", "relative_intensity": 0, "raman_active": false, "kinetic_energy": "Se 67%, Ge 32%"}, {"frequency_cm-1": 161, "symmetry": "A1g", "relative_intensity": null, "raman_active": true, "kinetic_energy": "Se 100%"}, {"frequency_cm-1": 194, "symmetry": "A1g", "relative_intensity": null, "raman_active": true, "kinetic_energy": "Ge 60%, Se 40%", "motion": "stretches Ge–Se"}, {"frequency_cm-1": 198, "symmetry": "A2u (∥ c)", "relative_intensity": 0, "raman_active": false, "kinetic_energy": "Ge 76%, Se 24%", "motion": "stretches Ge–Se"}, {"frequency_cm-1": 227, "symmetry": "A2u (∥ c)", "relative_intensity": 0, "raman_active": false, "kinetic_energy": "As 56%, Se 38%", "motion": "stretches As–Se"}, {"frequency_cm-1": 230, "symmetry": "A1g", "relative_intensity": null, "raman_active": true, "kinetic_energy": "As 61%, Se 37%", "motion": "stretches As–Se"}]}}, "ground_state": {"method": "r²SCAN+rVV10", "program": "dft", "energy_above_hull_meV_per_atom": 112, "magnetic_order": "none"}, "notes_on_the_results": {"notes": ["The mode at 82i cm⁻¹ would give the strongest line if its frequency were real. No line or strength counts as a value, since the structure is unstable.", "The Born charges, as means over directions and each element's atoms, are 5.98 for Ge, 8.03 for As and −5.67 for Se. A line's dipole needn't follow from the mean Born charges, since their principal values run from 4.05 to 7.03 for Ge, from 3.16 to 10.47 for As and from −7.38 to −0.92 for Se.", "An imaginary frequency means that in r²SCAN+rVV10 the crystal would distort along that vibration. Moving the atoms along the vibration at 82i cm⁻¹ would lower the space group to Cm or C2, or further, depending on how its components are combined.", "The remaining notes are on the crystal's structure and ground state.", "In r²SCAN+rVV10, a gap as narrow as this crystal's is often half the real one, or less."]}, "run_times": {"this_property": ["r²SCAN+rVV10 finite-difference Γ-point phonons with their ground state (11 atoms, 196 k-points): 75 s on 16 vCPUs (AMD EPYC).", "r²SCAN DFPT permittivity and Born charges with their ground state (11 atoms, 196 k-points, 392-point k-mesh for the density and further k-points of its own for the field's response): 1.8 min on 16 vCPUs (AMD EPYC).", "Together these used 49 vCPU-minutes."]}}